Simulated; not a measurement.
{"formula": "BiNiO3", "space_group": "R-3", "property": "a calculation that gave no result", "of": {"calculation": "magnetocrystalline anisotropy", "settings": {"functional": "r2SCAN", "self-consistent": false}}, "method": {"name": "magnetocrystalline anisotropy, for the crystal as relaxed in r²SCAN+U (U = 2.4 eV on Ni)", "program": "dft"}, "notes": ["The remaining notes are on the crystal's structure and ground state.", "r²SCAN+U can choose the wrong magnetic order, or give one to a crystal that really has none."], "caution": "The crystal's structure or ground state is in some doubt; see the notes after the results.", "structure": {"cell": {"a": 5.495, "c": 14.406}, "sites": [["Bi", "6c", 0, 0, 0.1351], ["Ni", "6c", 0, 0, 0.3473], ["O", "18f", 0.0235, 0.3037, 0.2541]], "relaxed_in": "r²SCAN+U (U = 2.4 eV on Ni)", "starting_structure": "a calculated one from the Open Quantum Materials Database"}, "ground_state": {"method": "r²SCAN+U", "program": "dft", "energy_above_hull_meV_per_atom": 143, "magnetic_order": "ferromagnetic", "kind_of_order_is_decided_in_this_method": false}, "notes_on_the_results": {"notes": ["The anisotropy is not settled, since the spins' response to spin–orbit coupling comes out unstable. An unstable response may be the method's fault, or the calculated collinear order may be no minimum.", "The remaining notes are on the crystal's structure and ground state.", "Another structure of this formula, one from the Materials Project in space group P2_1/m, lies 110 meV per atom below the crystal.", "The magnetic order is undecided, since the lowest states are too close to rank with confidence.", "The crystal comes out as a metal with its U, which suits insulators: a U favours moments, and an order of charges or orbitals that would open a gap can be missed."]}, "run_times": {"this_calculation": ["r²SCAN single point with force-theorem magnetic anisotropy, stopped by an error, 3 runs (10 atoms, 7×7×7 k-mesh, spin-polarised): 38 to 86 s each on 16 vCPUs (AMD EPYC), summing to 2.9 min."]}}